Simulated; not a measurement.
{"formula": "ScZn2Al2", "space_group": "I4/mmm", "property": "optical response and colour of a metal", "method": {"name": "r²SCAN", "program": "dft", "known_error": "In our tests on 21 metals, its reflectance near 633 nm missed the measured one by 4 percentage points in the median, but by 19 to 28 in copper, TiN and AuAl₂, and in an earlier test by 38 in VN."}, "notes": ["The spectrum is that of independent particles, without local fields or spin–orbit coupling. The free electrons' damping isn't calculated, but taken as 0.1 eV. The transitions between bands are smeared by 0.1 eV, and their lifetimes, which would smooth peaks and dips, are left out.", "A reflectance is a flat surface's at normal incidence, and the colour is that of its mirror reflection in daylight. They and ε are means over polarisations. The film is free-standing and has that mean ε, and the sunlight is AM1.5G. The sphere is far smaller than the wavelength, and a value for a range is a mean over photon energy. The dip is the lowest clear local minimum from 390 to 750 nm, and its place is only rough.", "The lowest plasmon is taken as the first energy at which ε₁ rises through zero with an ε₂ under 2, or under 5 if that zero is sharp. The strongest peak of energy loss can lie far higher. Over 8 eV ε₁ often grazes zero, so the plasmon can be many eV wide, and another zero could have counted. Its energy hasn't been tested against measurement."], "structure": {"cell": {"a": 3.936, "c": 10.995}, "sites": [["Sc", "2a", 0, 0, 0], ["Zn", "4e", 0, 0, 0.3948], ["Al", "4d", 0, 0.5, 0.25]], "relaxed_in": "r²SCAN", "starting_structure": "a calculated one from the Open Quantum Materials Database"}, "values": {"unscreened_plasma_energy_of_free_electrons_eV": 4.48, "least_unscreened_plasma_energy_over_polarisations_eV": 3.47, "polarisation_of_plasmon_and_onset": "across c", "lowest_plasmon_eV": 13.93, "interband_onset_eV": null, "reflectance_percent": {"450 nm": 56, "550 nm": 58, "633 nm": 57, "650 nm": 57}, "permittivity_at_633_nm": {"ε1": 2.5, "ε2": 27}, "dip_in_reflectance": {"wavelength_nm": 440, "reflectance_percent": 56}, "interband_ε2": {"0.5 eV": 29, "0.75 eV": 26, "1 eV": 34, "1.25 eV": 33, "1.5 eV": 33, "2 eV": 26, "3 eV": 22, "5 eV": 8.1}, "colour_CIELAB": {"L*": 81, "a*": -2, "b*": 1, "C*": 2}, "sunlight_absorbed_by_an_opaque_piece_percent": 40, "daylight_through_a_10_nm_film_percent": 16, "width_of_hyperbolic_range_eV": 0.0, "absorption_of_a_small_sphere_in_water_um2_per_um3": {"400 to 700 nm": 11, "700 to 1350 nm": 4.0}, "mean_interband_ε2_from_800_to_2500_nm": 31}, "ground_state": {"method": "r²SCAN", "program": "dft", "energy_above_hull_meV_per_atom": 57, "magnetic_order": "none"}, "notes_on_the_results": {"notes": ["The free electrons' plasma energy is 4.48 eV (4.9 across c and 3.5 along c). The plasmon is given for light polarised across c, where the crystal conducts best. That polarisation's ε₁ first rises through zero at 0.73 eV, but with an ε₂ of 31 that is too damped to count as a plasmon. The lowest zero that is sharp, or has little loss, is the plasmon at 13.93 eV.", "Up to 8 eV, the mean ε₂ of the transitions between bands has a local peak of 34 at 1.1 eV. For light polarised across c, the ε₂ of the transitions between bands is already over 1 at 0.3 eV, the lowest energy that is looked at, so no onset is given. A clear window, in which it stays under 1 just above the plasmon, is looked for only where the plasmon lies under 5 eV.", "At 633 nm, depending on the polarisation, it reflects 58% across c and 55% along c, a contrast of 3 points.", "The absorption of a small sphere of it in water has no strong, clear peak between 0.5 and 5 eV, but rises to 52 μm² per μm³ by 5 eV. The sphere's plasmon needs ε₁ near −3.5 and a small ε₂.", "From 2.11 eV to 2.41 eV, ε₁ is negative for one polarisation and positive for another, and that is the widest of several such stretches. But to count as hyperbolic it has to be larger in size than ε₂ in both, and no such range is 0.05 eV wide. Within that stretch it comes nearest at 2.32 eV, where ε is −2.2 + 26i across c and 2.5 + 30i along c."]}, "run_times": {"this_property": ["r²SCAN single point with independent-particle optics (5 atoms, 800 k-points, 400-point k-mesh for the optics, 52 bands, k·p interpolation between the k-points): 30 s on 4 vCPUs (AMD EPYC)."]}}